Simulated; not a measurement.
{"formula": "Ca6Co3FeO12", "space_group": "C2", "property": "refractive index and optical absorption", "method": {"name": "r²SCAN+U by independent particles, moved to HSE06's gap, without excitons, local fields, phonons or spin–orbit coupling", "program": "dft", "known_error": "We have no test on magnets, and in our tests on 54 other crystals with direct gaps over 1.2 eV, it missed the refractive index measured below the gap by 3% on average."}, "notes": ["In a magnet one shift for all transitions is crude, and those within an ion's own shell, which colour many such crystals, are missing.", "The onsets share the error of HSE06's gap. In our tests on 44 magnetic insulators of 3d metals, HSE06 missed the measured gap, mostly an edge of absorption, by 0.7 eV on average, and was usually too wide.", "The remaining notes are on the crystal's structure and ground state.", "In our tests on oxides, the gap in r²SCAN with a U missed measured ones by 0.5 eV on average, and was about as often too wide as too narrow.", "r²SCAN+U can choose the wrong magnetic order, or give one to a crystal that really has none.", "With a U, an order of the d orbitals can distort a crystal far more than it really does."], "caution": "The crystal's structure or ground state is in some doubt; see the notes after the results.", "values": {"refractive_index_at_long_wavelengths": 2.11, "electronic_permittivity": 4.44, "refractive_index_at_589_nm": 2.2, "refractive_index_at_589_nm_by_polarisation": {"along b": 2.11, "at 34° from c": 2.11, "at 37° from a": 2.37}, "birefringence_at_long_wavelengths": 0.197, "birefringence_at_589_nm": 0.262, "abbe_number": null, "onset_of_direct_absorption_at_1_per_μm_eV": 2.82, "onset_above_band_gap_eV": 0.18, "onset_of_direct_absorption_at_10_per_μm_eV": 3.64, "direct_absorption_at_589_nm_per_μm": 0, "efficiency_of_an_ideal_solar_cell_0.5_μm_thick_by_direct_absorption_percent": 7.2}, "structure": {"cell": {"a": 8.673, "b": 9.051, "c": 6.288, "beta": 93.54}, "sites": [["Ca", "2a", 0, 0, 0], ["Ca", "2b", 0, 0.2401, 0.5], ["Ca", "4c", 0.1826, 0.5542, 0.6318], ["Ca", "4c", 0.1827, 0.6835, 0.1315], ["Co", "2a", 0, 0.3641, 0], ["Co", "4c", 0.2493, 0.3704, 0.2506], ["Fe", "2b", 0, 0.8705, 0.5], ["O", "4c", 0.0592, 0.7716, 0.7901], ["O", "4c", 0.0611, 0.4708, 0.2922], ["O", "4c", 0.124, 0.0347, 0.6589], ["O", "4c", 0.1242, 0.2054, 0.1598], ["O", "4c", 0.2201, 0.4341, 0.9613], ["O", "4c", 0.2226, 0.8048, 0.4597]], "relaxed_in": "r²SCAN+U (U = 2.3 eV on Co and 2.5 eV on Fe)", "starting_structure": "a calculated one from the Materials Project"}, "ground_state": {"method": "r²SCAN+U", "program": "dft", "energy_above_hull_meV_per_atom": 11, "magnetic_order": "antiferromagnetic", "kind_of_order_is_decided_in_this_method": false}, "notes_on_the_results": {"notes": ["Every transition is moved up by 1.15 eV, which makes the least direct gap 2.64 eV, as in HSE06. That is also its band gap, to within 0.02 eV.", "The transition across r²SCAN+U's least direct gap is forbidden or nearly so: its Kane energy 2|p|²/m is under 0.01 eV. The first transition at that point whose mean Kane energy is 1 eV or more lies 2.80 eV higher.", "Some polarisation reaches 1 per μm at 2.79 eV, and at 3.22 eV all of them do, a spread of 0.43 eV. The first polarisation lies along b and the last along b, 0° apart.", "Up to 10 eV, the mean ε₂, smoothed by 0.1 eV, has peaks of 4.6 at 5.9 eV, 4.8 at 7.6 eV and 4.0 at 9.1 eV.", "The mean index rises by 0.0928 from 656 to 486 nm, for an Abbe number of 12.9, which doesn't count, since the crystal absorbs at or near those wavelengths.", "Sunlight (AM1.5G) offers 4.7 mA/cm² above the band gap of 2.63 eV, of which a film 500 nm thick on a mirror, with no reflection at its front, absorbs 3.3. With only the radiative loss of a perfect absorber with that gap, a film's efficiency would be 7.2%.", "The remaining notes are on the crystal's structure and ground state.", "The crystal's relaxation began in space group R32 with 22 atoms in the primitive cell, and didn't keep that symmetry."]}, "run_times": {"this_property": ["HSE06 single point with band energies (44 atoms, 16 k-points, bands at 4 k-points, spin-polarised): 2.0 min on 32 vCPUs (AMD EPYC).", "r²SCAN+U single point with independent-particle optics (44 atoms, 72 k-points, 413 bands, k·p interpolation between the k-points, spin-polarised): 7.1 min on 16 vCPUs (AMD EPYC).", "r²SCAN+U single point with independent-particle optics (44 atoms, 72 k-points, 1 k-point for the optics, 154 empty bands, spin-polarised): 4.8 min on 16 vCPUs (AMD EPYC).", "Together these used 4.3 vCPU-hours."]}}